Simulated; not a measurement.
{"formula": "Li2B3O4F3", "space_group": "P2_12_12_1", "property": "dielectric response", "method": {"name": "r²SCAN perturbation theory, at 0 K", "program": "dft", "known_error": "In our tests against measurements, in r²SCAN, electronic permittivities of main-group and closed-shell compounds were typically 4% too high (65 crystals), and static ones under 20 were 4% off (85, mostly measured at room temperature)."}, "notes": ["The indices and the reflectance, at normal incidence, hold well below the gap and above the vibrations, and the polarisability is by Clausius and Mossotti's relation. A single permittivity is a mean over directions, and the single index and the reflectance follow from the mean electronic permittivity. The principal indices are listed lowest first, and the birefringence is their spread.", "Tensors have x along a and y in the plane of a and b, and a Born tensor is that of the atom at its site's listed position, with a row for each direction of the field. An element's sites are numbered in the structure's order.", "The listed frequencies are harmonic, at Γ and transverse, with each degenerate set given once. Stability away from Γ wasn't calculated.", "The static permittivity is for a cell that keeps its shape, so it leaves out any part from a piezoelectric strain.", "The remaining notes are on the crystal's structure and ground state.", "The gap in r²SCAN is typically 20 to 30% too narrow, by our tests."], "structure": {"cell": {"a": 4.848, "b": 8.741, "c": 12.287}, "sites": [["Li", "4a", 0.0856, 0.1457, 0.1031], ["Li", "4a", 0.1697, 0.208, 0.5706], ["B", "4a", 0.0181, 0.921, 0.2689], ["B", "4a", 0.0877, 0.1809, 0.3401], ["B", "4a", 0.0934, 0.4684, 0.0381], ["O", "4a", 0.0296, 0.626, 0.0582], ["O", "4a", 0.0441, 0.3662, 0.1293], ["O", "4a", 0.0445, 0.8271, 0.1812], ["O", "4a", 0.0584, 0.0736, 0.2511], ["F", "4a", 0.0651, 0.9163, 0.5537], ["F", "4a", 0.126, 0.5477, 0.5046], ["F", "4a", 0.1208, 0.7915, 0.854]], "relaxed_in": "r²SCAN", "starting_structure": "a calculated one from the Materials Project"}, "values": {"static_permittivity": 4.12, "electronic_permittivity": 2.02, "ionic_permittivity": 2.11, "refractive_index": 1.42, "principal_refractive_indices": [1.373, 1.436, 1.45], "birefringence": 0.077, "reflectance_below_the_gap": 0.03, "electronic_polarisability_Å3_per_formula_unit": 7.87, "static_permittivity_tensor": [[3.53, 0, 0], [0, 4.9, 0], [0, 0, 3.94]], "electronic_permittivity_tensor": [[1.89, 0, 0], [0, 2.1, 0], [0, 0, 2.06]], "born_charges_e": [{"site": "Li1", "mean": 1.07, "tensor": [[0.96, 0, 0.02], [-0.03, 1.13, 0.02], [-0.06, 0.09, 1.11]]}, {"site": "Li2", "mean": 1.06, "tensor": [[1.13, 0.02, 0.04], [0.05, 0.97, 0.07], [0.14, 0.12, 1.08]]}, {"site": "B1", "mean": 2.0, "tensor": [[0.75, 0.2, -0.23], [0.15, 2.69, 0.49], [-0.34, 0.27, 2.56]]}, {"site": "B2", "mean": 2.35, "tensor": [[2.11, 0.1, 0.02], [0.03, 2.77, 0.08], [0.12, -0.25, 2.17]]}, {"site": "B3", "mean": 2.32, "tensor": [[2.16, -0.03, -0.08], [-0.08, 2.3, 0.02], [-0.21, 0.03, 2.51]]}, {"site": "O1", "mean": -1.49, "tensor": [[-1.08, 0.2, 0.23], [0.21, -1.8, -0.27], [0.23, -0.31, -1.58]]}, {"site": "O2", "mean": -1.42, "tensor": [[-0.7, 0.01, 0.26], [0.02, -1.43, 0.21], [0.32, 0.14, -2.12]]}, {"site": "O3", "mean": -1.54, "tensor": [[-0.88, -0.22, 0.03], [-0.19, -2.14, -0.79], [0.1, -0.73, -1.61]]}, {"site": "O4", "mean": -1.46, "tensor": [[-0.67, -0.21, -0.01], [-0.15, -2.3, -0.34], [0.02, -0.22, -1.4]]}, {"site": "F1", "mean": -0.96, "tensor": [[-0.93, 0.16, -0.37], [0.15, -0.77, 0.2], [-0.41, 0.24, -1.18]]}, {"site": "F2", "mean": -0.94, "tensor": [[-1.34, 0.13, -0.34], [0.12, -0.68, 0.06], [-0.41, 0.08, -0.82]]}, {"site": "F3", "mean": -0.98, "tensor": [[-1.51, -0.21, 0.2], [-0.21, -0.74, 0.09], [0.23, 0.04, -0.69]]}], "infrared_active_frequencies_cm-1": [68, 80, 81, 87, 89, 95, 103, 109, 116, 124, 132, 136, 137, 139, 145, 153, 168, 175, 226, 237, 245, 253, 273, 279, 287, 307, 321, 324, 335, 337, 350, 355, 359, 364, 368, 374, 376, 397, 400, 401, 404, 410, 430, 443, 443, 453, 459, 468, 471, 489, 489, 517, 520, 527, 533, 539, 540, 549, 566, 566, 572, 575, 580, 599, 601, 610, 679, 679, 680, 695, 696, 722, 775, 776, 780, 800, 805, 831, 912, 912, 915, 929, 937, 943, 947, 958, 1016, 1020, 1025, 1036, 1040, 1058, 1067, 1110, 1110, 1144, 1218, 1225, 1238, 1357, 1382, 1412, 1434, 1458, 1492], "permittivity_that_each_adds": [0.03, 0.0, 0.02, 0.02, 0.0, 0.01, 0.01, 0.0, 0.0, 0.0, 0.0, 0.0, 0.01, 0.0, 0.05, 0.0, 0.02, 0.0, 0.02, 0.02, 0.28, 0.01, 0.0, 0.02, 0.01, 0.04, 0.03, 0.0, 0.01, 0.01, 0.01, 0.02, 0.0, 0.06, 0.0, 0.05, 0.05, 0.0, 0.0, 0.07, 0.0, 0.01, 0.05, 0.01, 0.03, 0.06, 0.02, 0.01, 0.0, 0.0, 0.08, 0.0, 0.0, 0.06, 0.0, 0.0, 0.0, 0.05, 0.0, 0.01, 0.0, 0.0, 0.0, 0.0, 0.01, 0.0, 0.02, 0.01, 0.0, 0.01, 0.01, 0.0, 0.01, 0.0, 0.0, 0.0, 0.01, 0.01, 0.05, 0.0, 0.01, 0.1, 0.04, 0.0, 0.03, 0.01, 0.03, 0.0, 0.17, 0.0, 0.0, 0.0, 0.09, 0.0, 0.01, 0.0, 0.0, 0.01, 0.0, 0.06, 0.04, 0.0, 0.0, 0.01, 0.0], "other_optical_frequencies_cm-1": [52, 65, 96, 99, 115, 122, 137, 236, 250, 280, 307, 359, 372, 387, 398, 422, 442, 479, 499, 538, 541, 569, 606, 675, 719, 768, 817, 907, 928, 1010, 1023, 1030, 1092, 1201, 1352, 1414], "highest_polar_longitudinal_frequency_cm-1": 1492}, "ground_state": {"method": "r²SCAN", "program": "dft", "energy_above_hull_meV_per_atom": 0, "magnetic_order": "none"}, "notes_on_the_results": {"notes": ["Of the 2.11 that the ions add to the mean permittivity, 0.28 comes from the vibration at 245 cm⁻¹ (kinetic energy 80% Li and 12% O) and 0.17 from that at 1025 cm⁻¹ (61% B and 37% O). The polar vibrations' mean frequency, weighted by what each adds and taken over inverse squares, is 355 cm⁻¹. That leaves out those under 116 cm⁻¹, which together add only 0.10.", "The lowest optical vibration's kinetic energy is 47% F, 31% O and 13% B, and the highest one's 68% B and 31% O."]}, "run_times": {"this_property": ["r²SCAN DFPT Γ-point phonons, permittivity and Born charges with their ground state (48 atoms, 24 k-points, further k-points of its own for the field's response): 1.9 min on 16 vCPUs (AMD EPYC)."]}}